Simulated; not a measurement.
{"formula": "B4C", "space_group": "Cm", "property": "point defect", "of": {"defect": "Cl on C's site", "site": ["C", "2a", 0.5729, 0, 0.9234]}, "method": {"name": "DD-RSH-CAM supercell at one k-point, with the atoms relaxed from where r²SCAN left them after a search in PBEsol, and corrected for its size, with r²SCAN's changes of energy in a larger supercell of 315 atoms", "program": "VASP 6.6.1, with our DFT code for the band gap and the permittivities, and pydefect 0.10.1 for the correction", "known_error": "This sort of defect wasn't checked systematically, but donors' levels deeper than 0.1 eV were 0.4 eV from measured ones on average, and anion vacancies' 0.2 eV; those tests had no larger supercell and no relaxation in the hybrid. This method failed a later check on impurities of many sorts, though it would have passed without the cases in Ge. It missed 6 of 24 measured levels, and we allowed at most a fifth. With each missed one put at a band edge, it was off by 19% of the gap on average, and a guess of mid-gap by 28%. That leaves out 82 more, which it hadn't settled or hadn't been run for. Of the 17 in hosts other than Ge it missed 3, and was off by 14%, against that guess's 25%."}, "notes": ["Only the nearest neighbours are listed, so longer bonds may be left out. An element's sites are numbered in the order in which the structure lists them.", "The remaining notes are on the crystal's structure and ground state.", "The gap in r²SCAN is typically 20 to 30% too narrow, by our tests."], "caution": "Some of these results are doubtful; see the notes after them.", "values": {"host_band_gap_eV": 4.03, "stable_charges": [3, 2, 1, 0, -2], "transition_levels": [{"charges": "+3/+2", "above_valence_band_eV": 0.84, "below_conduction_band_eV": 3.18}, {"charges": "+2/+1", "above_valence_band_eV": 1.32, "below_conduction_band_eV": 2.7}, {"charges": "+1/0", "above_valence_band_eV": 2.32, "below_conduction_band_eV": 1.7}, {"charges": "0/-2", "above_valence_band_eV": 3.22, "below_conduction_band_eV": 0.8}], "capture_of_a_carrier": {"charge_before": 0, "captures": "hole", "zero_phonon_line_eV": 2.32, "relaxation_energy_eV": 0.29, "mean_phonon_energy_meV": 76, "huang_rhys_factor": null, "classical_barrier_to_nonradiative_capture_eV": 3.61, "emission_peak_if_radiative_eV": 2.04, "emission_width_at_300_K_eV": 0.37}}, "structure": {"cell": {"a": 8.753, "b": 5.594, "c": 5.045, "beta": 118.8}, "sites": [["B", "2a", 0, 0, 0], ["B", "2a", 0.1853, 0, 0.6569], ["B", "2a", 0.3835, 0, 0.6313], ["B", "2a", 0.694, 0, 0.8085], ["B", "4b", 0.0249, 0.1625, 0.324], ["B", "4b", 0.1327, 0.2567, 0.1186], ["B", "4b", 0.251, 0.2543, 0.5142], ["B", "4b", 0.3567, 0.161, 0.3041], ["C", "2a", 0.1965, 0, 0.9945], ["C", "2a", 0.5729, 0, 0.9234], ["C", "2a", 0.8176, 0, 0.701]], "relaxed_in": "r²SCAN", "starting_structure": "a calculated one from the Alexandria database"}, "ground_state": {"method": "r²SCAN", "program": "our DFT code", "energy_above_hull_meV_per_atom": 0, "magnetic_order": "none"}, "notes_on_the_results": {"notes": ["Charges from +3 to −3 were calculated, in a supercell of 120 atoms whose images lie 10.1 Å apart. There, at one mean-value k-point, away from Γ, VASP relaxed 101 defect structures with PBEsol, and then, with r²SCAN, the best at each charge that the defect held. A relaxation stops, often at its first step in the second functional, once it is predicted to gain under 4 meV more in the first or 8 meV in the second, and that gain is counted. One that runs out of steps may have up to 50 meV left. The size correction (after Kumagai and Oba) uses a static permittivity of 7.3 to 8.2 by axis. Each of three sites of C had its own search through the charges. The numbers here are for the site C2, on which the defect costs least in r²SCAN, to within 0.05 eV, at a charge of 0.", "VASP then relaxed the perfect cell and seven of the defect's structures in DD-RSH-CAM, on the same lattice. The perfect cell's atoms hardly moved. The valence-band top is the perfect cell's highest level, moved by r²SCAN's step from its k-point to the true top. The gap of 4.03 eV is DD-RSH-CAM's by our DFT code on r²SCAN's structure, less the 0.01 eV by which relaxing narrowed it at the cell's k-point. DD-RSH-CAM's share of exact exchange falls from 100% at short range to 15% at long range, which is the inverse of the crystal's electronic permittivity, and is half way between at 0.3 Å.", "With r²SCAN, VASP also relaxed the states that are stable or nearly so in a larger supercell, of 315 atoms whose images lie 13.3 Å apart, and corrected them likewise. That changed their energies by +0.03 eV at +3, −0.01 eV at +2, 0.00 eV at +1, +0.19 eV at 0, +0.38 eV at −1 and +0.60 eV at −2. DD-RSH-CAM wasn't run in that cell, and its energies at those charges are given the same changes. A still larger cell might move a level by up to as much again, either way.", "As the Fermi level rises through the gap, the defect's charge goes from +3 to +2, then +1, then 0, then −2. (+3/+2) lies 0.84 eV above the valence-band top and 3.18 eV below the conduction-band bottom. (+2/+1) lies 1.32 eV above the valence-band top and 2.70 eV below the conduction-band bottom. (+1/0) lies 2.32 eV above the valence-band top and 1.70 eV below the conduction-band bottom. (0/−2) lies 3.22 eV above the valence-band top and 0.80 eV below the conduction-band bottom. It takes more than one electron at once (negative U), and there the charge −1 lies 0.11 eV higher.", "Counting from the valence-band top, the study from r²SCAN's energies, in HSE06's gap of 3.8 eV, has (+3/+2) at 0.67 eV; (+2/+1) at 1.29 eV; (+1/0) at 2.21 eV; (0/−2) at 3.15 eV. That puts (+3/+2) 3.13 eV, (+2/+1) 2.51 eV, (+1/0) 1.59 eV and (0/−2) 0.65 eV below HSE06's conduction-band bottom.", "At a charge of +3, it has 3 B at 1.77 to 1.82 Å, where C had 4 B at 1.44 to 1.61 Å (of which 1 B is now 2.36 Å away), and one B atom has moved 1.4 Å off its site. At a charge of +2, with one unpaired electron and 59% of the atoms' spin on two B and one C, it has 3 B at 1.82 to 1.85 Å, where C had 4 B at 1.44 to 1.61 Å (of which 1 B is now 2.78 Å away), and one B atom has moved 1.9 Å away from the defect's site. At a charge of +1, it has 3 B at 1.83 to 1.86 Å, where C had 4 B at 1.44 to 1.61 Å (of which 1 B is now 2.79 Å away), and one B atom has moved 1.9 Å away from the defect's site. At a charge of 0, with one unpaired electron and 49% of the atoms' spin on two B and one C, it has 3 B at 1.85 Å, where C had 4 B at 1.44 to 1.61 Å (of which 1 B is now 2.91 Å away), and lies 0.3 Å off the site, and one B atom has moved 2.0 Å away from the defect's site. At a charge of −2, with one unpaired electron and 32% of the atoms' spin on two B, it has 3 B at 1.85 Å, where C had 4 B at 1.44 to 1.61 Å (of which 1 B is now 2.93 Å away), and lies 0.3 Å off the site, and one B atom has moved 2.0 Å away from the defect's site.", "The defect's own relaxation in DD-RSH-CAM gained 0.01 eV at +3, 0.02 eV at +2, 0.02 eV at +1, 0.02 eV at 0, 0.02 eV at −1, 0.02 eV at −2 and 0.01 eV at −3.", "At a charge of 0 the defect can capture a hole from the valence-band top, which frees 2.32 eV. The atoms then move, by 4.7 amu^½ Å in mass-weighted distance, and give 0.29 eV to phonons, so the emission peaks at 2.04 eV. By the forces that set off that motion, the phonons' mean energy is 76 meV, and so the Huang–Rhys factor is 3.8. That makes the band 0.35 eV wide at half its height in the cold, and 0.37 eV at 300 K. The two states' parabolas cross 3.6 eV up, which is the classical barrier to capture without light. Any error in DD-RSH-CAM's gap passes into these energies. Stiff modes rule the phonons' mean energy, and far softer ones the atoms' motion, so that Huang–Rhys factor can't be trusted. This hybrid's light wasn't checked against measurement.", "The levels on the other sites are only for information, and are from r²SCAN's energies in the first supercell, counted from HSE06's valence-band top. On C3 it costs 0.51 eV more in mid-gap, and has (+3/+2) at 0.91 eV; (+2/+1) at 1.95 eV; (+1/−1) at 2.46 eV. On C1 it costs 0.40 eV more in mid-gap, and has (+3/+2) at 0.56 eV; (+2/+1) at 0.81 eV; (+1/0) at 1.78 eV; (0/−1) at 2.41 eV.", "In the study in r²SCAN, the last two electrons at a charge of −2 leave the spin as it was, and this Cl's bonds about as long. So they may be a pair that the perfect crystal would trap too, which wasn't calculated, and that charge may not be the defect's own.", "The functionals r²SCAN, HSE06 and DD-RSH-CAM agree that this defect can turn positive (a donor level) or negative (an acceptor level), and that it is stable at a charge of +3, +2, +1, 0 and −2. A level counts here however deep it is, and needn't dope the crystal. Further charges may be stable in r²SCAN. Of the levels that can be compared, (+3/+2) differs most: r²SCAN, HSE06 and DD-RSH-CAM put it 18%, 19% and 21% of the way up their gaps, and differ by 3% of the gap. These results aren't independent: each hybrid starts from r²SCAN's structures and spins and tries no other charge, and r²SCAN takes HSE06's band edges."]}, "run_times": {"this_property": ["Our DFT code, r²SCAN DFPT permittivity and Born charges with their ground state (15 atoms, 80 k-points, further k-points of its own for the field's response): 8 s on 16 vCPUs (AMD EPYC).", "Our DFT code, RPA@r²SCAN dielectric matrix at one q-point with its ground state (15 atoms, 4 k-points, 972 empty bands, 150 eV screening cutoff): 7 s on 16 vCPUs (AMD EPYC).", "Our DFT code, DD-RSH-CAM single point (15 atoms, 60 k-points): 17 s on 16 vCPUs (AMD EPYC).", "Our DFT code, DD-RSH-CAM's screened stand-in single point with band energies (15 atoms, 60 k-points, bands at 4 k-points): 29 s on 16 vCPUs (AMD EPYC).", "Our DFT code, r²SCAN single point (15 atoms, 80 k-points): 5 s on 4 vCPUs (AMD EPYC).", "Our DFT code, HSE06 single point with band energies (15 atoms, 60 k-points, bands at 4 k-points): 23 s on 16 vCPUs (AMD EPYC).", "Our DFT code, r²SCAN single point with band energies (15 atoms, 180 k-points, bands at 4 k-points): 7 s on 4 vCPUs (AMD EPYC).", "Our DFT code, r²SCAN DFPT Γ-point phonons, permittivity and Born charges with their ground state (15 atoms, 80 k-points, further k-points of its own for the field's response): 17 s on 16 vCPUs (AMD EPYC).", "pydefect, finite-size charge corrections, 121 runs: 2 to 5 s each on 4 vCPUs, summing to 4.8 min.", "Its runs, timed or not, include those on the perfect crystal, and the semilocal search for the defect's structures."]}}